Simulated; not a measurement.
{"material": "amorphous SiO₂/largely crystalline HfO₂ with an oxide layer of 75% Sc and 25% Gd", "family": "dipole layers between amorphous silica and largely crystalline hafnia", "design": {"dopant": "Sc", "codopant": "Gd", "share": 25}, "added_cations_1e14_per_cm2": {"Gd": 1.81, "Sc": 5.44}, "method": "Learned potentials made this structure. NEP89 quenched the two films, and PET-MAD relaxed them, and then, with every mass set to 25 u, melted the middle of the stack at 5000 K, held it at 3200 K for 4.5 ps, cooled it to 1400 K in 9 ps and then to 100 K, and relaxed it. r²SCAN in VASP at 420 eV (PAW, Γ point, dipole correction) then relaxed it for up to 12 steps, towards 0.12 eV/Å. Atoms tagged 0 stayed where the potentials put them, and those tagged 2 moved as one body. A threshold shift is the vacuum step of a blank, which is the same stack with a layer of HfO₂, less this stack's. The learned potential is poor for open 4f shells, so it melted Y in place of Gd, and only the DFT relaxation tells the two apart. There Gd is trivalent, with its 4f electrons held in the core, so their levels are left out of the gap. Our DFT code has no PAW file of Eu, Gd or Yb with 4f in the core, so VASP calculated these cells. The undoped ones are our DFT code's.", "check_against_measurements": "This method missed its check: for six elements, differences between mean shifts were 0.32 V off, where 0.25 was allowed and predicting no change gives 0.44. That supports a large change's direction, and not its size. The other quantities are unchecked. Measured with Gd alone, in other stacks: about −0.35 V from a cap of unknown dose, though +0.11 V without the gate's silicon overlayer (Caraveo-Frescas et al., Applied Physics Letters, 2012). Measured with Sc alone, in other stacks: −0.05 V for a whole film of its oxide, with fixed charge taken out (Adachi et al., ECS Transactions 11(4), 157, 2007).", "limits": "There is no silicon channel, gate metal or fixed charge, and the layer was put at the interface by hand. The potentials have no explicit long-range electrostatics. PET-MAD's energies favour large dipoles more than r²SCAN's do, so it probably exaggerates differences between layers. The slab's free faces can set its gap. The melt's height is fixed by an assumed volume for each oxide, which the added thickness mostly repeats.", "note": "This is one small glass. Its step scatters from glass to glass by 0.6 to 1.2 V, depending on the layer, so only the mean of many is a prediction. A state's shares are of its weight inside VASP's PAW spheres, and another division would give other shares.", "zero_of_the_shifts": "The blank only adds HfO₂ to HfO₂, which should shift nothing, yet its vacuum step lies 0.26 ± 0.05 V from that of the stack with no layer, for an unknown cause. So the zero of these shifts is unsure by about that much, and those from the blank were mostly more negative than the measured ones.", "threshold_shift_of_all_cells_V": {"mean": -0.302, "standard_error": 0.073, "cells": 128, "mean_from_the_stack_with_no_layer": -0.037}, "r2SCAN": {"vacuum_step_hafnia_less_silica_eV": -1.476, "slab_gap_eV": 4.121, "highest_filled_state_shares": {"O": 0.88, "Si": 0.0, "Hf": 0.06, "Sc": 0.06, "Gd": 0.0}, "lowest_empty_state_shares": {"O": 0.14, "Si": 0.0, "Hf": 0.83, "Sc": 0.03, "Gd": 0.0}, "threshold_shift_V": -0.117, "largest_force_left_eV_per_angstrom": 0.103, "dopants": {"Gd": {"effective_coordination_number": 5.4, "oxygen_bond_angstrom": 2.321, "share_of_its_oxygens_on_Si": 0.5, "share_of_its_oxygens_on_Hf": 0.75}, "Sc": {"effective_coordination_number": 5.01, "oxygen_bond_angstrom": 2.092, "share_of_its_oxygens_on_Si": 0.23, "share_of_its_oxygens_on_Hf": 0.77}}, "Si_O_Si_bridges": 41, "oxygens_on_one_Si": 14, "O_O_bonds": 0}, "structure_from_the_learned_potentials": {"cell_angstrom": [10.5, 10.5, 29.0], "elements": "O O O Si O O Si O O Si Si Si O O Si Si O Si O Si O Si Si Si O O Si O Si O O O Si Si O O Si O O Si O O Si O O O O O O O O O O Si O Si Si O O Si O O O O O O O O Si O O O O O O O Hf Hf Hf Hf Hf Hf O Hf O Hf O O O O Hf O Hf O O O Hf O O Hf O O O O O O Hf Hf O O O O Hf Hf O O O O O O O O O O Hf O O O O O Hf Hf Hf Hf O Hf O Hf O O O O O Hf O O O Sc O O Gd Sc O O O Gd O O Sc O Sc Sc Sc O", "tags": "10010000100000111011110111110010001010000100001011110011000110000111010121122221211111121222112222112211111121212121211121222121221122221212122111111111111111111111", "positions_angstrom": [[8.324, 7.919, 13.752], [1.394, 6.51, 7.599], [8.62, 4.161, 5.342], [0.475, 6.871, 11.316], [8.257, 10.079, 8.881], [5.277, 7.773, 5.813], [3.845, 8.242, 6.381], [9.301, 0.424, 6.78], [4.91, 8.438, 10.224], [4.896, 7.31, 9.092], [1.675, 0.043, 8.967], [8.517, 4.153, 8.469], [9.757, 8.275, 7.513], [2.667, 0.768, 7.93], [7.995, 10.314, 10.437], [7.316, 2.408, 11.238], [7.405, 3.238, 14.777], [6.628, 7.547, 6.667], [4.299, 6.041, 9.927], [3.332, 1.017, 11.229], [4.078, 1.932, 10.128], [4.49, 8.333, 16.356], [4.367, 3.67, 6.384], [5.446, 9.437, 11.329], [8.582, 9.133, 11.334], [9.986, 5.624, 11.778], [8.454, 5.144, 11.404], [0.126, 8.059, 12.354], [2.022, 5.938, 6.216], [6.277, 7.185, 8.234], [6.173, 8.819, 12.573], [3.202, 4.806, 6.25], [3.911, 0.792, 6.919], [8.727, 9.536, 7.431], [6.475, 2.686, 9.832], [3.847, 7.892, 7.985], [9.273, 8.87, 12.805], [3.892, 2.138, 5.961], [4.679, 3.568, 7.973], [0.535, 7.675, 8.319], [0.061, 2.708, 6.51], [8.434, 1.253, 11.007], [7.195, 4.681, 6.012], [7.486, 8.92, 6.599], [1.434, 8.998, 8.563], [0.747, 5.16, 5.499], [3.24, 7.253, 16.364], [3.81, 9.864, 6.139], [0.059, 7.162, 9.773], [6.383, 10.457, 10.536], [8.534, 6.905, 17.421], [2.846, 1.635, 12.651], [7.202, 4.192, 7.55], [10.064, 4.243, 6.161], [6.717, 6.245, 15.472], [3.55, 5.928, 11.421], [5.148, 2.332, 8.902], [7.341, 6.294, 5.951], [0.371, 0.977, 8.766], [6.111, 2.641, 14.026], [2.138, 0.207, 10.497], [2.702, 7.331, 5.627], [9.688, 4.899, 7.612], [8.979, 2.593, 8.586], [5.714, 4.137, 5.534], [2.08, 6.677, 11.369], [3.166, 4.412, 11.786], [8.297, 5.066, 9.78], [9.943, 1.676, 7.634], [4.517, 6.544, 12.586], [5.21, 1.019, 7.915], [4.225, 10.321, 11.956], [10.015, 0.845, 23.658], [9.675, 10.283, 13.466], [3.254, 7.193, 19.307], [1.266, 3.238, 21.643], [3.018, 4.655, 22.124], [1.266, 1.993, 23.23], [8.272, 7.237, 23.234], [1.217, 3.012, 19.596], [6.518, 4.656, 22.123], [8.349, 3.157, 19.509], [10.143, 1.619, 16.004], [8.362, 8.414, 19.407], [10.002, 7.172, 19.69], [1.552, 8.489, 16.196], [3.789, 9.753, 16.81], [8.277, 8.487, 21.651], [4.87, 4.791, 17.879], [1.267, 5.766, 21.843], [10.018, 9.901, 22.137], [1.269, 8.487, 21.65], [4.613, 3.306, 19.49], [2.903, 1.861, 15.624], [10.022, 8.534, 23.613], [3.017, 8.536, 23.607], [8.267, 1.99, 23.228], [3.015, 3.288, 23.599], [8.215, 1.874, 17.981], [6.208, 7.1, 13.503], [10.016, 3.286, 23.604], [4.766, 0.517, 21.84], [10.113, 9.671, 20.006], [8.6, 9.589, 17.924], [6.498, 9.507, 19.994], [5.487, 7.848, 17.524], [6.704, 6.014, 17.515], [1.185, 3.201, 16.189], [4.769, 5.77, 21.836], [2.846, 4.42, 16.159], [6.515, 3.287, 23.594], [3.02, 4.531, 19.86], [3.015, 9.904, 22.133], [5.079, 8.122, 19.623], [3.022, 6.093, 23.652], [6.481, 3.863, 20.019], [8.269, 0.514, 21.844], [1.8, 9.939, 14.806], [2.988, 1.947, 19.882], [3.066, 9.726, 19.841], [3.017, 0.847, 23.655], [9.943, 4.438, 19.95], [1.265, 0.515, 21.846], [4.764, 3.243, 21.64], [6.517, 9.904, 22.132], [6.673, 6.904, 19.464], [6.519, 6.093, 23.651], [10.046, 1.912, 19.742], [8.273, 3.238, 21.642], [8.27, 5.766, 21.84], [3.003, 0.602, 18.305], [2.848, 5.686, 17.916], [4.766, 1.993, 23.224], [4.77, 7.24, 23.23], [10.018, 6.091, 23.656], [10.019, 4.653, 22.128], [4.594, 1.96, 17.955], [1.269, 7.238, 23.235], [1.177, 6.984, 17.845], [6.52, 8.535, 23.604], [1.199, 4.406, 18.076], [4.768, 8.492, 21.648], [6.515, 0.847, 23.653], [1.226, 8.328, 19.498], [8.026, 4.448, 17.904], [5.013, 8.546, 14.866], [6.282, 2.138, 12.484], [4.389, 3.014, 16.165], [1.218, 9.667, 17.868], [4.835, 3.679, 14.197], [9.015, 6.374, 15.174], [9.85, 0.526, 18.194], [1.042, 3.022, 14.175], [0.202, 7.546, 15.324], [9.978, 4.46, 16.126], [3.912, 0.116, 14.402], [7.349, 5.973, 12.237], [1.423, 1.825, 17.884], [0.49, 0.926, 14.262], [8.254, 3.593, 11.802], [8.567, 2.95, 16.309], [9.999, 5.717, 18.274], [2.885, 3.483, 13.424], [5.531, 1.44, 14.979]]}, "structure_after_r2SCAN": {"cell_angstrom": [10.5, 10.5, 29.0], "elements": "O O O Si O O Si O O Si Si Si O O Si Si O Si O Si O Si Si Si O O Si O Si O O O Si Si O O Si O O Si O O Si O O O O O O O O O O Si O Si Si O O Si O O O O O O O O Si O O O O O O O Hf Hf Hf Hf Hf Hf O Hf O Hf O O O O Hf O Hf O O O Hf O O Hf O O O O O O Hf Hf O O O O Hf Hf O O O O O O O O O O Hf O O O O O Hf Hf Hf Hf O Hf O Hf O O O O O Hf O O O Sc O O Gd Sc O O O Gd O O Sc O Sc Sc Sc O", "tags": "10010000100000111011110111110010001010000100001011110011000110000111010121122221211111121222112222112211111121212121211121222121221122221212122111111111111111111111", "positions_angstrom": [[8.406, 7.949, 13.699], [1.394, 6.51, 7.599], [8.62, 4.161, 5.342], [0.552, 6.837, 11.293], [8.257, 10.079, 8.881], [5.277, 7.773, 5.813], [3.845, 8.242, 6.381], [9.301, 0.424, 6.78], [4.869, 8.459, 10.198], [4.896, 7.31, 9.092], [1.675, 0.043, 8.967], [8.517, 4.153, 8.469], [9.757, 8.275, 7.513], [2.667, 0.768, 7.93], [8.036, 10.29, 10.43], [7.384, 2.382, 11.148], [7.637, 3.344, 14.508], [6.628, 7.547, 6.667], [4.354, 6.016, 9.897], [3.342, 1.012, 11.21], [4.09, 1.938, 10.127], [4.632, 8.243, 16.18], [4.367, 3.67, 6.384], [5.481, 9.442, 11.27], [8.662, 9.111, 11.293], [10.065, 5.589, 11.796], [8.54, 5.11, 11.372], [0.213, 8.039, 12.308], [2.022, 5.938, 6.216], [6.277, 7.185, 8.234], [6.255, 8.796, 12.464], [3.202, 4.806, 6.25], [3.911, 0.792, 6.919], [8.727, 9.536, 7.431], [6.508, 2.682, 9.778], [3.847, 7.892, 7.985], [9.371, 8.873, 12.759], [3.892, 2.138, 5.961], [4.679, 3.568, 7.973], [0.535, 7.675, 8.319], [0.061, 2.708, 6.51], [8.5, 1.225, 10.968], [7.195, 4.681, 6.012], [7.486, 8.92, 6.599], [1.434, 8.998, 8.563], [0.747, 5.16, 5.499], [3.374, 7.187, 16.105], [3.81, 9.864, 6.139], [0.089, 7.121, 9.768], [6.423, 10.463, 10.493], [8.652, 6.745, 17.223], [2.829, 1.599, 12.63], [7.202, 4.192, 7.55], [10.064, 4.243, 6.161], [6.836, 6.137, 15.266], [3.626, 5.88, 11.386], [5.148, 2.332, 8.902], [7.341, 6.294, 5.951], [0.371, 0.977, 8.766], [6.286, 2.705, 13.9], [2.15, 0.191, 10.493], [2.702, 7.331, 5.627], [9.688, 4.899, 7.612], [8.979, 2.593, 8.586], [5.714, 4.137, 5.534], [2.147, 6.61, 11.35], [3.281, 4.355, 11.729], [8.323, 5.105, 9.762], [9.943, 1.676, 7.634], [4.612, 6.511, 12.522], [5.21, 1.019, 7.915], [4.284, 10.342, 11.91], [10.205, 0.657, 23.365], [9.846, 10.282, 13.372], [3.43, 7.038, 19.024], [1.456, 3.05, 21.349], [3.208, 4.467, 21.831], [1.456, 1.805, 22.937], [8.462, 7.049, 22.94], [1.394, 2.845, 19.334], [6.708, 4.468, 21.83], [8.521, 2.996, 19.232], [10.366, 1.504, 15.782], [8.548, 8.225, 19.098], [10.188, 7.011, 19.402], [1.625, 8.287, 15.907], [4.052, 9.7, 16.648], [8.467, 8.299, 21.358], [4.997, 4.595, 17.586], [1.458, 5.578, 21.55], [10.209, 9.714, 21.843], [1.459, 8.299, 21.357], [4.782, 3.14, 19.241], [3.04, 1.844, 15.362], [10.212, 8.346, 23.32], [3.207, 8.348, 23.313], [8.457, 1.802, 22.935], [3.206, 3.1, 23.306], [8.392, 1.689, 17.734], [6.284, 7.103, 13.438], [10.206, 3.098, 23.311], [4.957, 0.329, 21.547], [10.299, 9.496, 19.725], [8.819, 9.398, 17.626], [6.694, 9.326, 19.709], [5.627, 7.661, 17.296], [6.878, 5.863, 17.282], [1.317, 3.09, 16.009], [4.959, 5.582, 21.542], [2.949, 4.376, 15.834], [6.705, 3.099, 23.301], [3.213, 4.371, 19.602], [3.205, 9.716, 21.84], [5.261, 7.958, 19.361], [3.212, 5.905, 23.359], [6.656, 3.702, 19.742], [8.459, 0.326, 21.551], [2.001, 9.798, 14.63], [3.162, 1.787, 19.661], [3.241, 9.553, 19.601], [3.207, 0.659, 23.362], [10.11, 4.269, 19.647], [1.455, 0.327, 21.552], [4.955, 3.055, 21.347], [6.707, 9.716, 21.839], [6.814, 6.718, 19.222], [6.709, 5.905, 23.358], [10.23, 1.76, 19.469], [8.463, 3.05, 21.349], [8.46, 5.578, 21.547], [3.166, 0.448, 18.103], [3.015, 5.554, 17.654], [4.956, 1.805, 22.931], [4.96, 7.052, 22.937], [10.208, 5.904, 23.363], [10.209, 4.465, 21.835], [4.711, 1.823, 17.715], [1.459, 7.05, 22.942], [1.35, 6.819, 17.571], [6.71, 8.347, 23.311], [1.425, 4.249, 17.836], [4.958, 8.304, 21.355], [6.705, 0.659, 23.36], [1.389, 8.16, 19.218], [8.113, 4.246, 17.617], [5.198, 8.482, 14.713], [6.351, 2.118, 12.386], [4.556, 3.012, 16.012], [1.425, 9.487, 17.598], [5.005, 3.715, 14.071], [9.111, 6.057, 14.698], [10.048, 0.368, 17.907], [1.113, 3.045, 14.012], [0.312, 7.25, 15.09], [10.114, 4.307, 15.991], [4.125, 0.101, 14.31], [7.508, 5.905, 12.318], [1.615, 1.661, 17.647], [0.801, 0.888, 14.004], [8.353, 3.55, 11.694], [8.715, 2.762, 16.065], [10.16, 5.554, 17.943], [2.991, 3.504, 13.425], [5.77, 1.524, 14.921]]}, "run_times": ["melt and quench of 2 cells with the learned potential PET-MAD, 64 runs (164 atoms): 2,049 to 6,253 s each on 4 vCPUs (AMD EPYC, Intel Xeon).", "r²SCAN relaxation in VASP, 128 runs (164 atoms): 1,185 to 4,456 s each on 16 vCPUs (AMD EPYC, Intel Xeon).", "HSE06 single point in VASP, 4 runs (164 atoms): 1,251 to 1,996 s each on 16 vCPUs (AMD EPYC, Intel Xeon)."]}